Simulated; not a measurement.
{"step": "AlH(CH3)I* → AlHI* + CH3*", "face": "η₂-CuAl(001)", "about": "Part of a network of reactions for the thermal atomic layer deposition of CuAl on itself. The slab was cut from the crystal at rev-vdW-DF2's lattice (a = 12.064, b = 4.085, c = 6.914 Å), and is 11.3 Å thick, with its lowest 70% of atoms held and Al and Cu outermost. That cell is monoclinic, with β = 124.9°. In rev-vdW-DF2 it had the lowest surface energy of 43 endings of 6 low-index faces that aren't polar, each in its smallest cell, at chemical potentials midway between those of the film's equilibria with its two neighbouring solids. In rev-vdW-DF2's tests of this slab with Cl, CO and an adatom, a finer k-mesh than the energies' moved an energy of adsorption by up to 0.02 eV (1.6%), a wider cell (where the site was the same) by 0.01 eV (1.1%), and more held layers by 0.05 eV (3.6%), where the percentages are of those energies' mean size. The film is taken to be this form of the crystal, though it may grow in another, or be amorphous.", "method": "Plane-wave PAW DFT in our DFT code. rev-vdW-DF2 made the structures and vibrations, from starts that learned potentials proposed, and r²SCAN+rVV10, optB88-vdW and RPBE are single points on those structures. optB88-vdW is close kin to rev-vdW-DF2, so their agreement shows little, and RPBE has no dispersion, so it binds large fragments too weakly. A star marks what is adsorbed. Each fragment is alone in its cell on a clean face, where a film that grows is crowded and rough. Energies are electronic, with no zero-point energy unless they say so. The slab is Al60Cu55, with its lowest 80 atoms held, in a cell of 1.23 nm² by 30 Å, with a dipole correction. Its k-mesh is 2×2 shifted for structures and 3×3 shifted for energies, which are extrapolated from a Gaussian smearing of 0.2 eV. Each energy had a search for lower electronic states. rev-vdW-DF2's also tested for a magnet, and the other methods have spin only where it found one. Wavenumbers are with the slab held still, so by the reduced mass the stretch of a bond to one of its atoms is too low, by up to about half where that atom is much the lighter. Reactants and products are each at their lowest found, and apart, from runs that aren't among those timed here. Free molecules and solids were relaxed in rev-vdW-DF2 too, in cells and meshes of their own, and each method has one cutoff for them and the slab. Atoms count as bonded within 1.22 times the sum of their covalent radii plus 0.1 Å, and hollows of different stacking aren't told apart.", "search": "The learned potential PET-MAD began 18 scans and 40 guesses with the bonds half made, and refined the lowest, which it also tried at 24 other places. Another learned potential climbed from 32 copies of the lowest tops. DFT tried 4 of the lowest paths, and a lower one may exist. Moves between sites and conformers are taken to be faster than the step. One calculator jumped between all these structures, which is the likely cause of any warning on its trajectory's energy.", "known_errors": ["Against 15 barriers of small molecules on Ru, Rh, Ir and NiAl, derived from measurements (three are those of functionals that match molecular beams, one of them RPBE), the mean absolute error was 0.41 eV (46% of the mean size) in rev-vdW-DF2, 0.50 (55%) in r²SCAN+rVV10, 0.35 (39%) in optB88-vdW and 0.16 (18%) in RPBE. On average rev-vdW-DF2 put the 7 from the gas 0.56 eV (77%) too low, the 5 splittings on the surface 0.29 eV (31%) too low and the 3 recombinations 0.28 eV (22%) too high. In rev-vdW-DF2, 29 differences between them of over 0.2 eV (0.87 on average) were 58% off, and 86% had the right sign. So rev-vdW-DF2 missed our pass mark (0.2 eV and 25%, with differences under 50% off and 85% right in sign). RPBE met it. Trends between faces are barely tested. No measured case had a halogen, a precursor or a large ligand, or was on Mo or a silicide.", "In all 26 whole reactions that were checked against tabulated enthalpies (of metal halides, carbonyls and RuO₄), all four methods put the way from the gaseous precursor to the film too far uphill, by a mean 1.6 to 1.9 eV a molecule (47% to 57% of the mean size). Their spread doesn't show this error, and how it's shared among the steps is unknown.", "A random 162 steps were searched again on PET-MAD alone, about three times as hard and from another seed. In rev-vdW-DF2 its top was over 0.1 eV lower (about 14% of a typical barrier) in 24, and that much higher in 11. Only 10 of the lower ones were converged saddles that lead to the products, and those were at most 0.5 eV lower.", "As a test of the program alone, VASP made r²SCAN+rVV10 single points on the same structures for 1099 steps of smaller fragments without spin. Its barriers differed from our DFT code's by a mean 0.004 eV (0.6% of their mean size), and by at most 0.03."], "outcome": "The top is a saddle that was converged on DFT's forces, with a negative curvature along its mode. DFT relaxations from its two sides gave the structures before and after it. Those could stop at 0.05 eV/Å, so either may be a shelf and no true minimum.", "top_above_the_reactants_eV": {"rev-vdW-DF2": 0.79, "r²SCAN+rVV10": 0.93, "optB88-vdW": 0.74, "RPBE": 0.75, "range": "0.19 eV, 24% of their mean size (0.19 eV without RPBE)"}, "top_above_the_free_molecule_eV": {"rev-vdW-DF2": -1.4, "r²SCAN+rVV10": -1.42, "optB88-vdW": -1.51, "RPBE": -0.69, "range": "0.82 eV, 65% of their mean size (0.11 eV without RPBE)", "signs": "agree"}, "reaction_energy_eV": {"rev-vdW-DF2": 0.12, "r²SCAN+rVV10": 0.17, "optB88-vdW": 0.11, "RPBE": 0.19, "range": "0.08 eV, 54% of their mean size (0.06 eV without RPBE)", "signs": "agree"}, "rates": {"about": "By transition-state theory, at kT/h over the highest in free energy of the top and the two sides, with no tunnelling, diffusion or count of equivalent paths. Where two fragments meet, a constant is per site, and is to be multiplied by both coverages. The adsorbate's atoms vibrate harmonically on a rigid slab, with imaginary modes and those under 50 cm⁻¹ raised to that, which understates the entropy of what is loosely bound.", "°C": [200, 300, 400], "forward": {"rev-vdW-DF2_zero_point_change_to_the_top_eV": -0.01, "rev-vdW-DF2_prefactor_over_the_top_at_300_°C_per_s": "2.2e+12", "log10_rate_constant_per_s": {"rev-vdW-DF2": [4.1, 5.5, 6.6], "r²SCAN+rVV10": [2.6, 4.3, 5.5], "optB88-vdW": [4.6, 6.0, 6.9], "RPBE": [4.5, 5.9, 6.9], "range": [2.0, 1.7, 1.4], "range_without_RPBE": [2.0, 1.7, 1.4]}}, "backward": {"rev-vdW-DF2_zero_point_change_to_the_top_eV": 0.0, "rev-vdW-DF2_prefactor_over_the_top_at_300_°C_per_s": "2.6e+12", "log10_rate_constant_per_s": {"rev-vdW-DF2": [5.2, 6.5, 7.4], "r²SCAN+rVV10": [4.2, 5.7, 6.7], "optB88-vdW": [5.7, 6.9, 7.7], "RPBE": [6.4, 7.5, 8.2], "range": [2.2, 1.8, 1.5], "range_without_RPBE": [1.5, 1.2, 1.0]}}, "from_the_gas": {"about": "Of an ideal gas that is trapped at every collision, and then either leaves or takes this step, on 15 sites a nm².", "collisions_per_site_and_s_at_10_Pa": [6200.0, 5600.0, 5200.0], "log10_chance_per_collision": {"rev-vdW-DF2": [0.0, 0.0, 0.0], "r²SCAN+rVV10": [0.0, 0.0, 0.0], "optB88-vdW": [0.0, 0.0, 0.0], "RPBE": [0.0, -0.2, -0.6], "range": [0.0, 0.2, 0.6], "range_without_RPBE": [0.0, 0.0, 0.0]}}}, "in_rev-vdW-DF2": {"apart": {"AlH(CH3)I*": "Al to 1 Al and 1 Cu; H to 1 Al; I to 1 Al", "AlHI*": "Al to 3 Al and 2 Cu; H to 1 Al; I to 1 Al", "CH3*": "C to 1 Al"}, "along_the_path": {"before": {"eV_against_the_top_on_the_structures_mesh": -0.57, "parting_Al1–C2_Å": 1.97, "bonded": "Al to 3 Al and 1 Cu; H to 1 Al; I to 1 Al"}, "top": {"eV_against_the_top_on_the_structures_mesh": 0.0, "parting_Al1–C2_Å": 3.33, "bonded": "Al to 2 Al; C to 1 Al; H to 1 Al"}, "after": {"eV_against_the_top_on_the_structures_mesh": -0.58, "parting_Al1–C2_Å": 4.33, "bonded": "Al to 3 Al and 2 Cu; C to 1 Al; H to 1 Al; I to 1 Al"}}, "at_the_top": {"bonds_to_the_slab_Å": {"Al1–Al(s)": [2.49, 3.02], "C2–Al(s)": [2.0], "H6–Al(s)": [1.75]}, "own_bonds_Å": {"C2–H3": 1.1, "C2–H4": 1.1, "C2–H5": 1.1, "Al1–H6": 1.71, "Al1–I7": 2.52}, "bader_charge_e": -1.36, "bader_charges_e": {"Al1": 0.89, "C2": -0.71, "H3": -0.01, "H4": -0.01, "H5": 0.0, "H6": -0.83, "I7": -0.69}, "work_function_eV": {"clean": 4.09, "with_it": 4.67}, "largest_move_of_a_slab_atom_Å": 0.38, "wavenumbers_cm-1": "32i 25 30 76 100 109 153 204 373 459 517 601 628 1061 1153 1388 1397 1484 2917 2988 3011", "structure_Å": "Al1 0.00 0.00 2.01; C2 -3.00 1.45 2.23; H3 -3.94 2.01 2.33; H4 -2.17 2.13 2.48; H5 -3.02 0.65 2.98; H6 0.03 1.68 1.67; I7 -0.16 -0.18 4.51; Al(s) 0.32 2.27 0.04; Al(s) 0.58 -1.49 0.10; Al(s) -2.98 0.74 0.35"}}, "notes": ["No barrier was sought between the gas and its adsorbed state."], "run_times": ["a search for a fragment's poses with the learned potential PET-MAD (122 atoms): 690 s on 16 vCPUs (AMD EPYC).", "a search for a step's saddles with the learned potential PET-MAD (122 atoms): 2,713 s on 16 vCPUs (Intel Xeon).", "rev-vdW-DF2 search for a saddle and its ends in our DFT code, with the learned potential PET-MAD choosing the steps, 2 runs (122 atoms): 890 to 2,276 s each on 16 vCPUs (AMD EPYC, Intel Xeon).", "rev-vdW-DF2 relaxation of a slab in our DFT code (115 atoms): 109 s on 16 vCPUs (Intel Xeon).", "rev-vdW-DF2 single point on a slab in our DFT code, with a search for lower electronic states, 3 runs (115 to 122 atoms): 36 to 521 s each on 16 vCPUs (AMD EPYC).", "r²SCAN+rVV10 single point on a slab in our DFT code, with a search for lower electronic states, 2 runs (115 to 122 atoms): 228 to 408 s each on 16 vCPUs (AMD EPYC, Intel Xeon).", "optB88-vdW single point on a slab in our DFT code, with a search for lower electronic states, 2 runs (115 to 122 atoms): 135 to 204 s each on 16 vCPUs (Intel Xeon).", "RPBE single point on a slab in our DFT code, with a search for lower electronic states, 2 runs (115 to 122 atoms): 85 to 89 s each on 16 vCPUs (AMD EPYC, Intel Xeon).", "searches for saddles and their ends with a learned potential, and not DFT (122 atoms): 39 s on one shared H100.", "rev-vdW-DF2 force constants of an adsorbate by finite differences in our DFT code, 2 runs (122 atoms): 469 to 845 s each on 16 vCPUs (AMD EPYC, Intel Xeon)."]}